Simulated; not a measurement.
{"property": "XPS core-level shifts at a defect", "host": "α-Al₂O₃", "formula": "Al2O3", "space_group": "R-3c", "defect": "Zr on a site of Al next to an interstitial H", "symbol": "Zr_Al–H_i(0)", "charge": 0, "series": ["Core-level shifts of Zr in α-Al₂O₃", "Core-level shifts of the host's atoms around a guest on a site of Al next to an interstitial H in α-Al₂O₃"], "method": "Every value is calculated by DFT, and not measured, in the plane-wave PAW program VASP 6.6.1. The cell has 190 sites, on a lattice from r²SCAN in our DFT code, with one mean-value k-point, a cutoff of 410 eV and the PAW files Al_GW, H, O and Zr_sv. The start is the lowest state of this charge in an earlier search of many sites, shapes and spins, in r²SCAN and HSE06. Its relaxation is in the meta-GGA r²SCAN, as a closed shell. That state's bonds, charges and core levels are used to choose at most three atoms, within 5.5 Å of the defect. On that structure, r²SCAN, the screened hybrid HSE06 and the GGA PBEsol give each one's binding energy as the difference of two total energies (ΔSCF), without and with a whole core hole. Its electron leaves the cell, the valence electrons relax, and the atoms and the other core electrons are held. The hole has no spin, and there is no spin–orbit coupling. Such an energy holds a constant of the PAW file, so only its shift is given, from a reference in the same supercell. Our own code aligns each cell with the perfect one by its far atoms' core levels, and takes out the potential of a charged defect's images, as Kumagai and Oba's point charges (Phys. Rev. B 89, 195205) in the crystal's calculated static permittivity. Bader charges are from critic2, with the smooth valence density summed in the whole density's basins, so they can differ from all-electron ones. The warm-ups start from neutral atoms' density, which in a charged cell draws a harmless warning from VASP's mixer (BRMIX).", "definitions": "A positive shift is to a higher binding energy. It's that between two peaks of one sample, with one Fermi level, in the limit of few defects. A defect that moves the Fermi level also moves all the peaks together, which isn't counted. A charged defect's own potential is counted, with no screening by free carriers or by a nearby defect of the other sign. The initial-state part is from the Kohn–Sham core level in the ground state, and the screening part is the rest, which is negative where the electrons screen the hole better than at the reference. The final state is the one that an SCF with a closed shell reached, and there are no satellites, widths or intensities. Few atoms lie beside a dilute defect, so a shift doesn't show that its peak could be seen. A small v is a vacancy.", "lab_check": "This method missed its lab check, whose mark was a mean miss of 25%. On 36 shifts of a host's atom with one or two known bonds changed, r²SCAN's mean miss was 0.63 eV, or 56% of the measured shifts' mean size (59% in HSE06 and 52% in PBEsol). Of the 34 that were measured at 0.3 eV or more, it gave 33 the right sign and 1 almost no shift, but it gave the smaller shift of Si–H in silicon the wrong sign. All are lines of O, C, Si, Ge or As, so no metal's line was checked, and none was measured at a lone defect in a bulk crystal. They are of the same bond at a surface, at an interface or in a film, where its strain, screening and charge differ. Our shift was too large in 13 of the 14 where our defect was charged (mostly O–H), and too small in 15 of the 22 where it was neutral. On 6 shifts between two forms of a guest, mostly in heavily doped or implanted samples, r²SCAN's mean miss was 2.55 eV (89%), with every sign right. Most of that miss is from two shifts in SiO₂ between forms of opposite charge, which it made about 2.5 times too large.", "known_error": "In our tests in r²SCAN, a cell about twice as large moved 35 shifts at 16 charged defects by a mean 0.02 eV (1.5% of their mean size) and at most 0.08, and 12 shifts at 6 neutral ones by a mean 0.04 eV (6%) and at most 0.15, at a deep defect in silicon. A cutoff of 600 eV with harder PAW files for the light elements moved 20 shifts by a mean 0.01 eV (0.7%). Like atoms' core levels in the perfect cells differ by up to 0.04 eV, and mostly by under 0.01, so a shift of under 0.1 eV means little. Searching 61 defects again, with three times the random moves, found a lower state at 7 of their 183 stable charges (4%).", "notes": ["H has no core level.", "In our tests on a few gas molecules, the frozen core of this PAW file for Al put two Al 2p shifts a mean 0.15 eV (12%) off all-electron ΔSCF's in PySCF."], "lines": [{"line": "Zr 3d", "atom": "Zr2", "which": "the defect's own Zr", "neighbours_in_r²SCAN": "1 H at 1.73 Å and 6 O at 2.02 to 2.19 Å", "Bader_charge_in_r²SCAN_e": 2.46, "against": "the line of Zr_Al(+1) in the same crystal", "shift_eV": {"r²SCAN": -1.84, "HSE06": -1.93, "PBEsol": -1.77}, "agreement_between_methods": "The three methods agree on the sign. They span 0.16 eV, or 9% of their mean size.", "parts_in_r²SCAN_eV": {"initial_state": -1.66, "screening": -0.18}, "alignment_and_images_included_in_r²SCAN_eV": -0.32, "reference_sites_in_r²SCAN": [{"neighbours": "6 O at 1.98 to 2.15 Å", "Bader_charge_e": 2.63}]}, {"line": "O 1s", "atom": "O4", "which": "the O whose bonds the defect changes most, or one of several such, which is on or near a site of its own, 2.0 Å from the nearest part of the defect", "neighbours_in_r²SCAN": "3 Al at 1.85 to 1.95 Å and 1 Zr at 2.02 Å", "Bader_charge_in_r²SCAN_e": -1.56, "against": "the line of O in the perfect crystal", "shift_eV": {"r²SCAN": -0.06, "HSE06": -0.02, "PBEsol": -0.04}, "agreement_between_methods": "The three methods agree that it's within 0.1 eV of zero. They span 0.04 eV.", "parts_in_r²SCAN_eV": {"initial_state": 0.18, "screening": -0.24}, "alignment_and_images_included_in_r²SCAN_eV": 0.12, "reference_sites_in_r²SCAN": [{"neighbours": "4 Al at 1.86 to 1.97 Å", "Bader_charge_e": -1.67}]}, {"line": "Al 2p", "atom": "Al3", "which": "the Al whose bonds the defect changes most, or one of several such, which is on or near a site of its own, 1.8 Å from the nearest part of the defect", "neighbours_in_r²SCAN": "1 H at 1.79 Å and 6 O at 1.89 to 2.05 Å", "Bader_charge_in_r²SCAN_e": 2.51, "against": "the line of Al in the perfect crystal", "shift_eV": {"r²SCAN": 0.11, "HSE06": 0.14, "PBEsol": 0.08}, "agreement_between_methods": "The three methods don't settle the sign, as at least one is within 0.1 eV of zero. They span 0.06 eV, or 55% of their mean size.", "parts_in_r²SCAN_eV": {"initial_state": 0.25, "screening": -0.14}, "alignment_and_images_included_in_r²SCAN_eV": 0.12, "reference_sites_in_r²SCAN": [{"neighbours": "6 O at 1.86 to 1.97 Å", "Bader_charge_e": 2.51}]}], "structure_in_r²SCAN": {"shape": "One H lies between the sites, with 1 Zr at 1.73 Å, 1 Al at 1.79 Å and 3 O at 2.09 Å. One Zr lies on a 6-fold site of Al, with 1 H at 1.73 Å and 6 O at 2.02 to 2.19 Å. Those two atoms are 1.73 Å apart.", "largest_force_eV_per_Å": 0.02, "nearest_and_most_shifted_atoms": {"columns": "atom, x, y and z (Å from the defect's middle), Bader charge (e), and initial-state shift (eV; Al 2p, O 1s and Zr 3d) from its own site in the perfect crystal, or for one of the defect's own atoms from its reference", "rows": ["H1 0.000 0.000 -0.864 -0.52 –", "Zr2 0.000 0.000 0.864 +2.46 -1.66", "Al3 0.000 0.000 -2.654 +2.51 +0.25", "O4 -1.915 0.107 0.225 -1.56 +0.18", "O5 0.865 -1.712 0.225 -1.56 +0.18", "O6 1.051 1.605 0.224 -1.56 +0.18", "O7 1.760 -0.106 -1.986 -1.67 -0.06", "O8 -0.972 -1.471 -1.986 -1.67 -0.06", "O9 -0.787 1.577 -1.986 -1.67 -0.06", "O10 -0.798 1.300 2.438 -1.61 +0.11", "O11 1.525 0.041 2.438 -1.61 +0.11", "O12 -0.727 -1.341 2.439 -1.61 +0.11", "Al13 2.421 1.413 -1.117 +2.51 +0.08", "Al14 0.013 -2.803 -1.117 +2.51 +0.08", "Al15 -2.434 1.391 -1.117 +2.51 +0.08", "Al16 2.455 -1.409 -0.669 +2.51 +0.07", "Al17 0.000 0.000 3.730 +2.51 +0.14", "O18 -1.647 2.625 0.226 -1.68 +0.16", "O19 -1.450 -2.739 0.226 -1.68 +0.16", "O20 3.097 0.114 0.226 -1.68 +0.16"]}, "references": {"Zr_Al(+1)": "One Zr lies on a 6-fold site of Al, with 6 O at 1.98 to 2.15 Å."}, "primitive_cell_Å": ["-4.7596 0.0000 0.0000", "2.3798 -4.1219 0.0000", "-2.3798 1.3740 4.3321"], "supercell_matrix": [[-2, -3, -1], [0, 2, -1], [3, 0, -1]], "nearest_image_Å": 12.7}, "run_times": ["r²SCAN relaxation in VASP, with core levels and a triplet's single point, 2 runs (190 to 191 atoms): 839 to 958 s each on 16 vCPUs (AMD EPYC, Intel Xeon).", "r²SCAN relaxation of the perfect cell in VASP, with core levels and Bader charges (190 atoms): 284 s on 16 vCPUs (AMD EPYC).", "r²SCAN single point in VASP, and its Bader charges in critic2, 3 runs (190 to 191 atoms): 164 to 226 s each on 16 vCPUs (AMD EPYC, Intel Xeon).", "r²SCAN single points without a core hole and with each, in VASP, from a semilocal warm-up, 4 runs (190 to 191 atoms): 305 to 1,416 s each on 16 vCPUs (AMD EPYC).", "HSE06 single point without a core hole, in VASP, from a semilocal warm-up, 3 runs (190 to 191 atoms): 919 to 1,175 s each on 16 vCPUs (AMD EPYC, Intel Xeon).", "HSE06 single point with a core hole, in VASP, from a semilocal warm-up, 6 runs (190 to 191 atoms): 866 to 1,133 s each on 16 vCPUs (AMD EPYC, Intel Xeon).", "PBEsol single points without a core hole and with each, in VASP, from a semilocal warm-up, 4 runs (190 to 191 atoms): 177 to 429 s each on 16 vCPUs (AMD EPYC, Intel Xeon).", "PBEsol single point without a core hole, in VASP, from a semilocal warm-up (190 atoms): 63 s on 16 vCPUs (Intel Xeon)."]}